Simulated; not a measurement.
{"series": "The stacking fault on (1 1 0), with a shift of 1/4[1 -1 1] in C11b crystals", "what_changes": "the crystal", "about": "These values are gathered from the members' own records, and the series may have further members that aren't given here. A pair of members is compared in the methods that have both. The methods disagree on it if two put it in opposite orders, each by more than any stated margin, and it's otherwise too close to tell if one is within that margin. Signs are counted likewise. A percentage is null where the mean size is within the margin. Agreement between methods doesn't show that they're right.", "quantities": [{"quantity": "the fault's energy, in mJ/m²", "methods_and_checks": ["r²SCAN relaxed a member in the DFT code, with plane waves and PAW, and any other functional is a single point on that structure, scaled to its own volume but for HSE06 and TASK. This method missed its check against measurements. On 15 faults in eight ordered metals the median error was 41% (57 mJ/m²), 13 were too high, seven of them twofold or more, and only 52 of 75 pairs were in the right order."], "members": [{"member": "MoSi2", "r2SCAN": 323.0, "PBEsol": 291.0, "RPBE": 284.0, "LDA": 293.0}, {"member": "WSi2", "r2SCAN": 518.0, "PBEsol": 472.0, "RPBE": 465.0, "LDA": 475.0}], "agreement": {"margin": 2.0, "all methods": {"on_each_member's_sign": {"agree": 2, "disagree": 0}, "on_each_pair's_order": {"agree": 1, "disagree": 0}}, "PBEsol against r2SCAN": {"on_each_member's_sign": {"agree": 2, "disagree": 0}, "on_each_pair's_order": {"agree": 1, "disagree": 0}, "mean_difference": -39.0, "mean_absolute_difference_as_percent_of_the_mean_size": 9.3, "mean_absolute_difference_in_changes_between_members_as_percent_of_their_mean_size": 7.2}, "RPBE against r2SCAN": {"on_each_member's_sign": {"agree": 2, "disagree": 0}, "on_each_pair's_order": {"agree": 1, "disagree": 0}, "mean_difference": -46.0, "mean_absolute_difference_as_percent_of_the_mean_size": 10.9, "mean_absolute_difference_in_changes_between_members_as_percent_of_their_mean_size": 7.2}, "LDA against r2SCAN": {"on_each_member's_sign": {"agree": 2, "disagree": 0}, "on_each_pair's_order": {"agree": 1, "disagree": 0}, "mean_difference": -36.5, "mean_absolute_difference_as_percent_of_the_mean_size": 8.7, "mean_absolute_difference_in_changes_between_members_as_percent_of_their_mean_size": 6.7}}}]}